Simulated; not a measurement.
{"formula": "Pt2Al3", "space_group": "P-3m1", "property": "relaxed structure and ground state", "method": {"name": "BEEF-vdW", "program": "VASP 6.6.1", "in_general": "The crystal is relaxed with density functional theory in VASP, a plane-wave PAW code, using BEEF-vdW, a nonlocal van der Waals functional that was trained on molecules, solids and surfaces, with spin. DFT starts from a learned potential's guess (PET-MAD or PET-OMat) where that lies near the starting structure, and from the starting structure too where the guess goes far. A few collinear magnetic orders are tried wherever a moment survives, and the relaxation keeps the starting symmetry unless such an order lowers it. All this is at 0 K, for perfectly ordered crystals, without zero-point energy, spin–orbit coupling or a Hubbard U. VASP gives the energies, forces and stresses, and our own optimiser moves the atoms and the cell, with the stress corrected for the finite cutoff."}, "values": {"volume_Å3_per_atom": 16.43, "density_g_per_cm3": 9.52, "formation_energy_eV_per_atom": -0.936, "band_gap_eV": 0.0, "magnetic_order": "none"}, "structure": {"cell": {"a": 4.248, "c": 5.256}, "sites": [["Pt", "2d", "1/3", "2/3", 0.1684], ["Al", "1a", 0, 0, 0], ["Al", "2d", "1/3", "2/3", 0.6473]], "relaxed_in": "BEEF-vdW", "starting_structure": "a calculated one from the Materials Project", "before_relaxation": {"space_group": "P-3m1", "cell": {"a": 4.207, "c": 5.189}, "sites": [["Pt", "2d", "1/3", "2/3", 0.1661], ["Al", "1a", 0, 0, 0], ["Al", "2d", "1/3", "2/3", 0.6468]]}}, "notes_on_the_results": {"notes": ["Relaxed Pt₂Al₃: space group P-3m1, 5 atoms in the primitive cell, 16.43 Å³ per atom, 9.52 g/cm³", "Neighbours: Pt has 8 Al at 2.52 to 2.74 Å. Al1 has 6 Pt at 2.61 Å and 6 Al at 3.07 Å. Al2 has 5 Pt (1 at 2.52, 3 at 2.64 and 1 at 2.74 Å) and 6 Al (3 at 2.90 and 3 at 3.07 Å). The shortest Pt–Pt distance is 3.02 Å.", "Formation energy: −0.936 eV per atom, from fcc Pt (space group Fm-3m, ferromagnetic in BEEF-vdW, unlike the real metal) and fcc Al (space group Fm-3m).", "Magnetism: no moments. No lower state came from starting with parallel spins.", "Band gap (BEEF-vdW): none, so it is a metal. The density of states at the Fermi level, averaged over about 0.1 eV, is 0.18 per eV per atom."]}, "run_times": {"this_calculation": ["VASP, BEEF-vdW single point, 4 runs (5 atoms): from 19 s (288 k-points, light settings) to 63 s (288 k-points, spin-polarised, light settings) on 16 vCPUs, summing to 2.4 min.", "The learned potential PET-OMat, finite-difference Hessian to precondition DFT's relaxation, 2 runs (5 atoms): 10 to 12 s each on 4 vCPUs (AMD EPYC).", "VASP, BEEF-vdW relaxation, 2 runs (5 atoms): 81 s (288 k-points, 4 steps) and 2.5 min (800 k-points, 3 steps) on 16 vCPUs.", "VASP, BEEF-vdW single point with band energies (5 atoms, 486 k-points, bands at 170 k-points): 75 s on 16 vCPUs (AMD EPYC).", "Together these used 2.0 vCPU-hours."]}}